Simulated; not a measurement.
{"material": "amorphous SiO₂/largely crystalline HfO₂ with an oxide layer of 75% Dy and 25% Ge", "family": "dipole layers between amorphous silica and largely crystalline hafnia", "design": {"dopant": "Ge", "codopant": "Dy", "share": 75}, "added_cations_1e14_per_cm2": {"Dy": 5.44, "Ge": 1.81}, "method": "Learned potentials made this structure. NEP89 quenched the two films, and PET-MAD relaxed them, and then, with every mass set to 25 u, melted the middle of the stack at 5000 K, held it at 3200 K for 4.5 ps, cooled it to 1400 K in 9 ps and then to 100 K, and relaxed it. r²SCAN in our DFT code at 500 eV (PAW, Γ point, dipole correction) then relaxed it for up to 12 steps, towards 0.12 eV/Å. Atoms tagged 0 stayed where the potentials put them, and those tagged 2 moved as one body. The undoped stacks' and crystalline oxides' values were calculated beforehand in our DFT code, with the same PAW files. A threshold shift is the vacuum step of a blank, which is the same stack with a layer of HfO₂, less this stack's. The learned potential is poor for open 4f shells, so it melted Y in place of Dy, and only the DFT relaxation tells the two apart. There Dy is trivalent, with its 4f electrons held in the core, so their levels are left out of the gap.", "check_against_measurements": "This method missed its check: for six elements, differences between mean shifts were 0.32 V off, where 0.25 was allowed and predicting no change gives 0.44. That supports a large change's direction, and not its size. The other quantities are unchecked. Measured with Dy alone, in other stacks: about −0.25 V from a 1 nm cap, of which an unknown share reached the interface (Van Elshocht et al., Journal of Vacuum Science and Technology B 27, 209, 2009). No measured shift was compared for Ge.", "limits": "There is no silicon channel, gate metal or fixed charge, and the layer was put at the interface by hand. The potentials have no explicit long-range electrostatics. PET-MAD's energies favour large dipoles more than r²SCAN's do, so it probably exaggerates differences between layers. The slab's free faces can set its gap. The melt's height is fixed by an assumed volume for each oxide, which the added thickness mostly repeats.", "note": "This is one small glass. Its step scatters from glass to glass by 0.6 to 1.2 V, depending on the layer, so only the mean of many is a prediction. A state's shares are as our DFT code divides it among the atoms, and another division would give other shares.", "caution": "Some of these results are doubtful; see the notes after them.", "zero_of_the_shifts": "The blank only adds HfO₂ to HfO₂, which should shift nothing, yet its vacuum step lies 0.26 ± 0.05 V from that of the stack with no layer, for an unknown cause. So the zero of these shifts is unsure by about that much, and those from the blank were mostly more negative than the measured ones.", "threshold_shift_of_all_cells_V": {"mean": -0.312, "standard_error": 0.073, "cells": 125, "mean_from_the_stack_with_no_layer": -0.043}, "r2SCAN": {"vacuum_step_hafnia_less_silica_eV": -1.124, "slab_gap_eV": 4.412, "highest_filled_state_shares": {"O": 0.95, "Si": 0.02, "Hf": 0.01, "Dy": 0.02, "Ge": 0.0}, "lowest_empty_state_shares": {"O": 0.46, "Si": 0.0, "Hf": 0.5, "Dy": 0.02, "Ge": 0.02}, "threshold_shift_V": -0.553, "largest_force_left_eV_per_angstrom": 0.076, "dopants": {"Dy": {"effective_coordination_number": 5.67, "oxygen_bond_angstrom": 2.278, "share_of_its_oxygens_on_Si": 0.36, "share_of_its_oxygens_on_Hf": 0.64}, "Ge": {"effective_coordination_number": 3.94, "oxygen_bond_angstrom": 1.755, "share_of_its_oxygens_on_Si": 0.25, "share_of_its_oxygens_on_Hf": 0.5}}, "Si_O_Si_bridges": 42, "oxygens_on_one_Si": 12, "O_O_bonds": 0}, "structure_from_the_learned_potentials": {"cell_angstrom": [10.5, 10.5, 29.0], "elements": "O O O O Si O O Si Si Si O O Si O O O O Si Si O O O O O Si Si O Si O O O O O Si Si Si O Si Si Si Si O O O O O O Si O O O O O O O O O O Si Si Si O O Si O O Si O O O Si O O O Hf O O Hf O O O Hf O O Hf O Hf Hf O O O O Hf Hf Hf O O O Hf Hf O O O O O O O Hf Hf Hf Hf O O Hf Hf O O O O Hf O O Hf Hf O Hf O Hf O O O Hf O O O O O O Hf O O O O O Dy O O O O O Dy O O O Ge O O O Dy Dy Ge O O Dy Dy", "tags": "010010111110011101101110100110101000000001110010011010100001000001101110212112121222212221121112211222222211111112221111121121121212121222221211111111111111111111111", "positions_angstrom": [[6.782, 2.084, 7.641], [6.605, 6.987, 11.394], [2.41, 1.189, 8.438], [6.141, 0.869, 5.401], [3.292, 7.171, 15.675], [6.708, 7.78, 6.67], [4.951, 6.974, 15.9], [0.1, 1.332, 11.592], [0.362, 7.084, 11.92], [7.431, 5.616, 11.456], [4.248, 7.949, 11.948], [4.824, 8.987, 5.522], [7.979, 6.825, 7.088], [5.29, 2.301, 12.482], [4.703, 6.328, 9.789], [9.847, 7.893, 12.946], [10.348, 5.186, 8.323], [2.462, 0.458, 9.875], [9.451, 6.316, 9.284], [9.706, 1.882, 8.044], [1.448, 1.407, 10.716], [5.517, 8.952, 10.031], [10.329, 7.119, 10.369], [5.014, 4.557, 7.838], [5.342, 10.364, 10.847], [10.426, 5.354, 6.708], [1.465, 5.712, 6.256], [2.946, 8.215, 12.836], [2.091, 9.418, 9.494], [2.702, 5.34, 8.534], [1.668, 8.036, 11.914], [10.083, 3.88, 6.151], [9.755, 2.583, 12.153], [9.359, 0.531, 8.878], [7.016, 2.098, 6.028], [4.957, 0.007, 6.13], [5.346, 5.989, 5.58], [6.513, 0.741, 8.498], [1.21, 9.049, 8.162], [5.143, 7.518, 6.189], [9.977, 2.309, 6.497], [8.377, 5.426, 10.149], [0.646, 0.571, 12.956], [0.64, 5.61, 12.444], [9.336, 6.486, 6.212], [7.905, 10.429, 8.517], [3.797, 0.361, 10.77], [2.366, 6.455, 7.407], [0.948, 1.643, 6.162], [6.005, 10.303, 12.299], [6.151, 1.048, 10.033], [7.331, 5.355, 7.277], [4.032, 4.521, 12.992], [8.602, 1.874, 5.688], [4.205, 3.821, 10.364], [1.222, 7.476, 7.952], [6.362, 3.542, 5.628], [3.753, 7.246, 7.053], [2.174, 0.802, 6.842], [5.226, 7.517, 10.74], [5.979, 4.816, 6.558], [10.334, 9.829, 8.437], [5.356, 10.391, 7.727], [4.13, 4.898, 9.155], [1.809, 9.721, 6.814], [2.946, 9.756, 13.461], [4.891, 3.756, 11.893], [3.577, 0.885, 6.022], [9.476, 0.695, 10.529], [6.489, 4.286, 11.602], [1.911, 0.493, 13.986], [8.545, 7.534, 8.408], [7.377, 5.378, 21.772], [0.234, 4.026, 17.598], [2.125, 6.497, 22.069], [0.666, 9.467, 18.222], [0.309, 6.547, 17.981], [9.127, 1.245, 22.07], [9.058, 9.136, 19.634], [7.374, 7.904, 21.58], [0.863, 1.552, 17.782], [3.875, 3.913, 23.169], [3.867, 2.656, 21.586], [5.625, 7.869, 23.532], [2.124, 1.248, 22.07], [6.891, 1.161, 14.572], [5.627, 6.495, 22.064], [3.874, 9.162, 23.167], [2.128, 5.063, 23.599], [3.868, 6.451, 18.184], [3.593, 9.471, 18.592], [0.372, 7.903, 21.583], [7.375, 8.008, 19.428], [6.516, 8.226, 16.201], [2.249, 10.24, 17.293], [5.628, 5.061, 23.592], [0.373, 2.654, 21.588], [7.342, 6.766, 17.649], [5.467, 0.118, 18.205], [5.626, 1.246, 22.069], [9.126, 2.618, 23.54], [2.123, 7.87, 23.538], [5.625, 10.31, 23.595], [2.126, 10.312, 23.596], [3.875, 0.131, 21.776], [7.375, 2.653, 21.584], [2.085, 7.001, 19.886], [9.082, 5.386, 18.092], [7.295, 2.836, 19.368], [0.446, 2.796, 19.521], [4.079, 7.839, 19.569], [5.761, 6.697, 19.974], [9.466, 5.893, 15.21], [0.375, 9.159, 23.167], [7.376, 9.158, 23.165], [9.126, 10.308, 23.597], [5.539, 1.414, 19.882], [2.006, 4.112, 19.645], [5.752, 9.188, 19.631], [7.293, 2.664, 15.82], [9.04, 6.622, 19.822], [7.376, 0.129, 21.778], [2.133, 5.456, 18.103], [3.738, 2.697, 19.283], [9.124, 7.867, 23.535], [0.219, 7.944, 19.46], [5.561, 3.85, 19.287], [7.377, 3.912, 23.165], [7.052, 1.499, 17.791], [9.124, 5.061, 23.594], [2.092, 1.562, 19.991], [0.376, 3.91, 23.172], [1.056, 3.271, 15.064], [5.624, 2.621, 23.537], [7.606, 4.064, 17.482], [0.376, 0.127, 21.777], [0.377, 5.376, 21.778], [2.124, 2.62, 23.542], [9.127, 6.494, 22.065], [3.867, 7.906, 21.582], [9.169, 1.5, 19.798], [3.874, 5.38, 21.777], [2.664, 8.471, 16.362], [7.356, 9.356, 17.685], [9.178, 0.195, 18.055], [3.429, 3.891, 17.598], [9.236, 1.87, 16.316], [9.079, 4.015, 19.566], [8.306, 5.715, 12.817], [8.098, 3.39, 14.18], [7.462, 2.013, 12.596], [3.047, 1.669, 14.106], [3.049, 7.233, 14.08], [2.589, 5.732, 16.025], [0.303, 2.599, 16.461], [5.477, 3.591, 15.755], [1.404, 0.27, 15.494], [3.811, 1.271, 17.742], [5.482, 5.08, 17.471], [3.39, 3.803, 14.929], [8.821, 6.977, 14.027], [7.636, 8.092, 14.636], [5.311, 9.837, 16.136], [4.947, 0.467, 14.06], [10.068, 4.255, 13.665]]}, "structure_after_r2SCAN": {"cell_angstrom": [10.5, 10.5, 29.0], "elements": "O O O O Si O O Si Si Si O O Si O O O O Si Si O O O O O Si Si O Si O O O O O Si Si Si O Si Si Si Si O O O O O O Si O O O O O O O O O O Si Si Si O O Si O O Si O O O Si O O O Hf O O Hf O O O Hf O O Hf O Hf Hf O O O O Hf Hf Hf O O O Hf Hf O O O O O O O Hf Hf Hf Hf O O Hf Hf O O O O Hf O O Hf Hf O Hf O Hf O O O Hf O O O O O O Hf O O O O O Dy O O O O O Dy O O O Ge O O O Dy Dy Ge O O Dy Dy", "tags": "010010111110011101101110100110101000000001110010011010100001000001101110212112121222212221121112211222222211111112221111121121121212121222221211111111111111111111111", "positions_angstrom": [[6.782, 2.084, 7.641], [6.599, 6.989, 11.355], [2.41, 1.189, 8.438], [6.141, 0.869, 5.401], [3.024, 6.964, 15.512], [6.708, 7.78, 6.67], [4.677, 6.741, 15.726], [0.028, 1.284, 11.55], [0.295, 6.967, 11.934], [7.361, 5.571, 11.384], [4.212, 7.914, 11.916], [4.824, 8.987, 5.522], [7.979, 6.825, 7.088], [5.23, 2.246, 12.418], [4.703, 6.312, 9.776], [9.854, 7.763, 13.047], [10.348, 5.186, 8.323], [2.429, 0.459, 9.871], [9.399, 6.274, 9.276], [9.706, 1.882, 8.044], [1.387, 1.391, 10.692], [5.451, 8.927, 9.972], [10.202, 7.056, 10.413], [5.014, 4.557, 7.838], [5.29, 10.33, 10.794], [10.426, 5.354, 6.708], [1.465, 5.712, 6.256], [2.847, 8.106, 12.728], [2.088, 9.416, 9.492], [2.702, 5.34, 8.534], [1.595, 7.916, 11.778], [10.083, 3.88, 6.151], [9.68, 2.522, 12.108], [9.359, 0.531, 8.878], [7.016, 2.098, 6.028], [4.957, 0.007, 6.13], [5.346, 5.989, 5.58], [6.513, 0.741, 8.498], [1.21, 9.049, 8.162], [5.143, 7.518, 6.189], [9.977, 2.309, 6.497], [8.286, 5.362, 10.064], [0.502, 0.408, 12.844], [0.562, 5.483, 12.428], [9.336, 6.486, 6.212], [7.905, 10.429, 8.517], [3.763, 0.369, 10.762], [2.366, 6.455, 7.407], [0.948, 1.643, 6.162], [5.954, 10.232, 12.236], [6.134, 1.028, 10.031], [7.331, 5.355, 7.277], [3.944, 4.452, 12.934], [8.602, 1.874, 5.688], [4.15, 3.78, 10.319], [1.222, 7.476, 7.952], [6.362, 3.542, 5.628], [3.753, 7.246, 7.053], [2.174, 0.802, 6.842], [5.211, 7.504, 10.72], [5.979, 4.816, 6.558], [10.334, 9.829, 8.437], [5.356, 10.391, 7.727], [4.13, 4.898, 9.155], [1.809, 9.721, 6.814], [2.815, 9.632, 13.362], [4.831, 3.71, 11.848], [3.577, 0.885, 6.022], [9.404, 0.654, 10.513], [6.39, 4.28, 11.532], [1.769, 0.354, 13.86], [8.545, 7.534, 8.408], [7.077, 5.074, 21.52], [-0.029, 3.788, 17.346], [1.826, 6.193, 21.817], [0.38, 9.231, 18.03], [0.038, 6.322, 17.742], [8.828, 0.941, 21.818], [8.764, 8.865, 19.409], [7.075, 7.6, 21.328], [0.609, 1.314, 17.592], [3.576, 3.609, 22.917], [3.567, 2.352, 21.334], [5.326, 7.565, 23.28], [1.825, 0.944, 21.818], [6.791, 0.948, 14.427], [5.328, 6.191, 21.812], [3.575, 8.858, 22.915], [1.828, 4.759, 23.347], [3.565, 6.208, 17.938], [3.341, 9.238, 18.396], [0.073, 7.599, 21.331], [7.094, 7.727, 19.186], [6.241, 7.997, 15.98], [1.984, 10.021, 17.15], [5.329, 4.757, 23.341], [0.074, 2.35, 21.336], [7.061, 6.522, 17.393], [5.21, -0.135, 18.003], [5.327, 0.942, 21.817], [8.827, 2.314, 23.289], [1.823, 7.566, 23.286], [5.326, 10.006, 23.344], [1.827, 10.008, 23.345], [3.575, -0.173, 21.525], [7.075, 2.35, 21.333], [1.794, 6.718, 19.644], [8.819, 5.166, 17.799], [7.046, 2.586, 19.144], [0.154, 2.549, 19.288], [3.794, 7.573, 19.33], [5.465, 6.401, 19.704], [9.194, 5.719, 15.228], [0.076, 8.855, 22.916], [7.077, 8.854, 22.914], [8.827, 10.004, 23.345], [5.252, 1.128, 19.65], [1.728, 3.835, 19.403], [5.476, 8.9, 19.4], [7.085, 2.477, 15.646], [8.755, 6.346, 19.565], [7.077, -0.175, 21.527], [1.837, 5.208, 17.874], [3.45, 2.437, 19.042], [8.825, 7.563, 23.283], [-0.067, 7.691, 19.226], [5.277, 3.559, 19.065], [7.078, 3.608, 22.913], [6.808, 1.249, 17.584], [8.825, 4.757, 23.343], [1.813, 1.266, 19.747], [0.077, 3.606, 22.92], [0.856, 3.032, 14.885], [5.325, 2.317, 23.285], [7.323, 3.833, 17.293], [0.077, -0.177, 21.526], [0.078, 5.072, 21.527], [1.825, 2.316, 23.29], [8.828, 6.191, 21.814], [3.568, 7.602, 21.331], [8.871, 1.229, 19.566], [3.575, 5.076, 21.526], [2.38, 8.256, 16.195], [7.069, 9.105, 17.473], [8.887, -0.072, 17.831], [3.16, 3.662, 17.35], [9.004, 1.632, 16.125], [8.829, 3.755, 19.304], [8.258, 5.638, 12.732], [7.903, 3.253, 14.043], [7.366, 1.804, 12.479], [2.88, 1.543, 13.928], [2.852, 7.07, 13.916], [2.271, 5.537, 15.805], [0.082, 2.33, 16.248], [5.228, 3.305, 15.591], [1.222, 0.136, 15.347], [3.555, 1.032, 17.507], [5.218, 4.843, 17.302], [3.176, 3.628, 14.782], [8.704, 6.853, 14.001], [7.433, 7.931, 14.466], [5.065, 9.63, 15.898], [4.8, 0.379, 13.956], [9.9, 4.143, 13.604]]}, "notes_on_the_results": {"known_limit": "Where our DFT code holds a lanthanide's 4f shell in the core, it uses pslibrary's PAW files with an added f projector. That projector was set by agreement with VASP, so a repeat in VASP isn't wholly independent. "}, "run_times": ["melt and quench of 2 cells with the learned potential PET-MAD, 64 runs (165 atoms): 2,456 to 5,057 s each on 4 vCPUs (AMD EPYC, Intel Xeon).", "r²SCAN relaxation in our DFT code, 128 runs (165 atoms): 150 to 1,393 s each on 16 vCPUs (AMD EPYC, Intel Xeon).", "HSE06 single point in our DFT code, 3 runs (165 atoms): 461 to 1,679 s each on 16 vCPUs (AMD EPYC, Intel Xeon)."]}